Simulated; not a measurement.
{"formula": "Sr4GeI4", "space_group": "C2/m", "property": "effective masses", "method": {"name": "r²SCAN+rVV10 without spin–orbit coupling or phonons, as the bare bands' conductivity masses, averaged over each edge's carriers at 300 K", "program": "The DFT code and BoltzTraP2 26.3.1", "known_error": "In our tests against HSE06 with spin–orbit coupling, r²SCAN's mean masses were 8% off for the electrons of 12 semiconductors and 13% off for the holes of nine, which were mostly too light."}, "notes": ["A carrier's mass is the harmonic mean over directions.", "The distance to the next band is the least at one k-point, among the states within 0.1 eV of the edge.", "Coordinates of k are in the reciprocal axes of the conventional cell."], "caution": "The crystal's structure or ground state is in some doubt; see the notes after the results.", "structure": {"cell": {"a": 15.651, "b": 4.681, "c": 11.345, "beta": 119.62}, "sites": [["Sr", "4i", 0.1813, 0, 0.277], ["Sr", "4i", 0.417, 0, 0.0911], ["Ge", "2a", 0, 0, 0], ["I", "4i", 0.1928, 0, 0.7943], ["I", "4i", 0.3918, 0, 0.5812]], "relaxed_in": "r²SCAN+rVV10", "starting_structure": "a calculated one from the Alexandria database"}, "values": {"electron_mass_mₑ": 0.44, "electron_masses_by_direction_mₑ": {"along b": 0.3, "at 4° from [10−1]": 0.41, "at 21° from the normal to the ab plane": 0.99}, "electron_density_of_states_mass_mₑ": 0.6, "effective_density_of_conduction_states_at_300_K_per_cm3": 1.2e+19, "conduction_bottom_at": "zone-boundary point k = (1, 0, 0)", "distance_to_the_next_conduction_band_eV": 0.69, "hole_mass_mₑ": 0.95, "hole_masses_by_direction_mₑ": {"along b": 0.33, "at 8° from a": 16, "at 8° from the normal to the ab plane": 28}, "hole_density_of_states_mass_mₑ": 2.5, "effective_density_of_valence_states_at_300_K_per_cm3": 1e+20, "valence_top_at": "Γ", "distance_to_the_next_valence_band_eV": 0.6}, "ground_state": {"method": "r²SCAN+rVV10", "program": "dft", "energy_above_hull_meV_per_atom": 0, "magnetic_order": "none"}, "notes_on_the_results": {"notes": ["The remaining notes are on the crystal's structure and ground state.", "At its size, the gap in r²SCAN+rVV10 is typically 20 to 40% too narrow, by our tests, and can be under half the real one."]}, "run_times": {"this_property": ["r²SCAN+rVV10 single point with band energies, 6 runs (9 atoms, 81 k-points): from 14 s (bands at 43 k-points) to 30 s (bands at 320 k-points) on 16 vCPUs (Intel Xeon), summing to 2.6 min.", "BoltzTraP2, band interpolation and Boltzmann transport (9 atoms, 2 bands, 785 irreducible k-points): 22 s on 4 vCPUs (Intel Xeon).", "Together these used 43 vCPU-minutes."]}}